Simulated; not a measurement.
{"formula": "Cs2Rb2OI2", "space_group": "I4/mmm", "property": "refractive index and optical absorption", "method": {"name": "r²SCAN+rVV10 by independent particles, moved to HSE06's gap, without excitons, local fields, phonons or spin–orbit coupling", "program": "dft", "known_error": "In our tests on 54 crystals with direct gaps over 1.2 eV, it missed the refractive index measured below the gap by 3% on average, while Abbe numbers were about a quarter too high, and absorption near the edge was often only half the measured."}, "notes": ["If p, d or f levels of I form a band edge, spin–orbit coupling mixes them, which can brighten a weak or forbidden transition, though not one that parity forbids, and can shrink the spread between polarisations.", "The onsets share the error of HSE06's gap. In our tests on 150 semiconductors to which it gave 1 to 4 eV, HSE06 missed the measured gap by 0.3 eV on average, and was up to about 1 eV too narrow in ionic ones.", "The remaining notes are on the crystal's structure and ground state.", "The gap in r²SCAN+rVV10 is typically 20 to 30% too narrow, by our tests."], "values": {"refractive_index_at_long_wavelengths": 1.73, "electronic_permittivity": 2.98, "refractive_index_at_589_nm": 1.77, "refractive_index_at_589_nm_by_polarisation": {"across c": 1.74, "along c": 1.84}, "birefringence_at_long_wavelengths": 0.072, "birefringence_at_589_nm": 0.098, "abbe_number": null, "onset_of_direct_absorption_at_1_per_μm_eV": 3.12, "onset_above_band_gap_eV": 0.76, "onset_of_direct_absorption_at_10_per_μm_eV": 4.39, "direct_absorption_at_589_nm_per_μm": 0, "efficiency_of_an_ideal_solar_cell_0.5_μm_thick_by_direct_absorption_percent": 7.0}, "structure": {"cell": {"a": 5.605, "c": 18.607}, "sites": [["Cs", "4e", 0, 0, 0.1482], ["Rb", "4c", 0, 0.5, 0], ["O", "2a", 0, 0, 0], ["I", "4e", 0, 0, 0.3633]], "relaxed_in": "r²SCAN+rVV10", "starting_structure": "a calculated one from the Open Quantum Materials Database"}, "ground_state": {"method": "r²SCAN+rVV10", "program": "dft", "energy_above_hull_meV_per_atom": 0, "magnetic_order": "none"}, "notes_on_the_results": {"notes": ["Every transition is moved up by 0.81 eV, which makes the least direct gap 2.36 eV, as in HSE06. That is also its band gap.", "The transition across r²SCAN+rVV10's least direct gap, at Γ, is weak: its Kane energy 2|p|²/m is 0.13 eV, as a mean over polarisations (0.20 across c and 0.00 along c). That is summed over the 2 transitions within about 0.03 eV of the lowest. The first transition at that point whose mean Kane energy is 1 eV or more lies 1.86 eV higher.", "Direct absorption that is under 1 per μm, but can still matter in a thick piece, begins at the least direct gap of 2.36 eV.", "Some polarisation reaches 1 per μm at 2.62 eV, and at 3.85 eV all of them do, a spread of 1.23 eV. By axis, it is first reached at 3.85 eV across c and 2.62 eV along c.", "Up to 9 eV, the mean ε₂, smoothed by 0.1 eV, has peaks of 0.74 at 4.4 eV, 0.67 at 5.1 eV, 4.2 at 6.9 eV and 4.6 at 7.9 eV.", "The mean index rises by 0.0514 from 656 to 486 nm, for an Abbe number of 15.1, which doesn't count, since the crystal absorbs at or near those wavelengths.", "Sunlight (AM1.5G) offers 8.0 mA/cm² above the band gap of 2.36 eV, of which a film 500 nm thick on a mirror, with no reflection at its front, absorbs 3.7. With only the radiative loss of a perfect absorber with that gap, a film's efficiency would be 7.0%."]}, "run_times": {"this_property": ["HSE06 single point with band energies (7 atoms, 32 k-points, bands at 2 k-points): 19 s on 16 vCPUs (Intel Xeon).", "r²SCAN+rVV10 single point with independent-particle optics (7 atoms, 75 k-points, 87 bands, k·p interpolation between the k-points): 38 s on 4 vCPUs (Intel Xeon).", "r²SCAN+rVV10 single point with independent-particle optics (7 atoms, 75 k-points, 1 k-point for the optics, 17 empty bands): 40 s on 4 vCPUs (Intel Xeon).", "Together these used 10 vCPU-minutes."]}}